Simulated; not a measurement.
{"formula": "Tb2Fe17C3", "space_group": "R-3m", "property": "magnetic ground state among collinear orders", "method": {"name": "r²SCAN", "program": "our DFT code", "known_error": "On metals of V to Ni other than oxides and halides in our tests, it told rightly whether a magnet has a net moment or is an antiferromagnet in 82 of 96, made strong magnets' net moments 14% too large on average, and gave moments to 13 of 22 that have no magnetic order. Its competing phases and elements may have used any of our builds. Put on one zero, their energies agreed within 0.13 meV per atom in nine of ten, but about one magnetic run in fifty ended in another state."}, "notes": ["The moments are spins alone, and a site's is that within a sphere whose radius is about 0.4 of its atom's shortest bond.", "A label such as Fe1 counts that element's sites, in the structure's order.", "The polarisation is averaged over about 0.1 eV.", "Moments that are too large can reverse the polarisation's sign, as they do in iron.", "Tb is calculated as trivalent, with its 4f electrons held in the core, so their moment and levels are left out. Its PAW file is pslibrary's, regenerated with an added f projector that was set by agreement with VASP.", "r²SCAN puts the magnetic metals Cr, Fe and Co too low in energy beside many of their compounds, so one that has been made can seem unstable, most of all where that element is among its competing phases.", "In our tests r²SCAN made most magnetic metals' net moments too large, a few by over half. A weak moment can be several times too large, and even a large one may not be real."], "caution": "Some of these results are doubtful; see the notes after them.", "structure": {"cell": {"a": 8.714, "c": 12.533}, "sites": [["Tb", "6c", 0, 0, 0.3418], ["Fe", "6c", 0, 0, 0.0961], ["Fe", "9d", 0.5, 0, 0.5], ["Fe", "18f", 0.2835, 0, 0], ["Fe", "18h", 0.1626, 0.8374, 0.1795], ["C", "9e", 0.5, 0, 0]], "relaxed_in": "r²SCAN", "starting_structure": "a calculated one from the Materials Project"}, "values": {"magnetic_order_without_4f_moments": "ferromagnetic", "kind_of_order_is_decided_in_this_method": true, "net_moment_without_4f_moments_μB_per_formula_unit": 41.88, "magnetisation_without_4f_moments_T": 1.78, "site_moments_without_4f_moments_μB": {"Tb": -0.11, "Fe1": 3.0, "Fe2": 2.85, "Fe3": 2.34, "Fe4": 2.52, "C": -0.14}, "spin_polarisation_at_fermi_level_percent_without_4f_moments": 36, "list_of_orders": [{"order": "parallel spins", "energy_meV_per_magnetic_atom": 0}, {"order": "spins opposed in none of the Fe1–Fe1 pairs at 2.41 Å, none of the Fe2–Fe3 pairs at 2.46 Å, none of the Fe2–Fe4 pairs at 2.49 Å and all of the Fe1–Fe2 pairs at 2.67 Å", "energy_meV_per_magnetic_atom": 149}, {"order": "spins opposed in none of the Fe1–Fe1 pairs at 2.41 Å, all of the Fe2–Fe3 pairs at 2.46 Å, all of the Fe2–Fe4 pairs at 2.49 Å and all of the Fe1–Fe2 pairs at 2.67 Å", "energy_meV_per_magnetic_atom": 234}, {"order": "spins opposed in all of the Fe1–Fe1 pairs at 2.41 Å, half of the Fe2–Fe3 pairs at 2.46 Å, none of the Fe2–Fe4 pairs at 2.49 Å and all of the Fe1–Fe2 pairs at 2.67 Å", "energy_meV_per_magnetic_atom": 245}]}, "ground_state": {"method": "r²SCAN", "program": "our DFT code", "energy_above_hull_meV_per_atom": 47}, "notes_on_the_results": {"notes": ["By their coarse meshes of k-points, the list's energies can be several meV off.", "This is the lowest state found from 19 collinear starts. The list's distances and energies, per Fe, are from rougher runs with fewer k-points, on the structure relaxed from parallel spins. With the two compared states relaxed and with the full k-points, the best other state lies 143 meV per Fe higher. The list leaves out further states, from +238 up."]}}